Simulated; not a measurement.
{"formula": "Cs2PbICl3", "space_group": "I4mm", "property": "refractive index and optical absorption", "method": {"name": "r²SCAN with spin–orbit coupling, by independent particles, with the shift that would give HSE06's gap without the coupling, and without excitons, local fields or phonons", "program": "dft", "known_error": "In our tests it missed 15 measured gaps of compounds of Tl, Pb or Bi by 0.4 eV on average, mostly too low, and eight refractive indices were 4% too high."}, "notes": ["Each transition is smeared by 0.1 eV, which limits how well an onset is placed.", "If this is a halide perovskite, its gap with the coupling is far too narrow: in our tests by 0.5 eV with germanium, and in static cubic cells by 1.1 to 2.1 with tin and 1.5 with lead.", "The remaining notes are on the crystal's structure and ground state.", "Without spin–orbit coupling, the gap in r²SCAN+rVV10 of a halide of Tl or Pb is typically about 10% too narrow.", "With spin–orbit coupling a gap in r²SCAN+rVV10 is usually too narrow, so it needn't be nearer the real one than the gap without."], "structure": {"cell": {"a": 5.624, "c": 18.127}, "sites": [["Cs", "2a", 0, 0, 0], ["Cs", "2a", 0, 0, 0.2689], ["Pb", "2a", 0, 0, 0.6183], ["I", "2a", 0, 0, 0.7977], ["Cl", "2a", 0, 0, 0.464], ["Cl", "4b", 0, 0.5, 0.1254]], "relaxed_in": "r²SCAN+rVV10", "starting_structure": "a calculated one from the Open Quantum Materials Database"}, "values": {"refractive_index_at_long_wavelengths": 1.88, "electronic_permittivity": 3.53, "refractive_index_at_589_nm": 2.01, "refractive_index_at_589_nm_by_polarisation": {"across c": 2.02, "along c": 1.99}, "birefringence_at_long_wavelengths": 0.023, "birefringence_at_589_nm": 0.03, "abbe_number": null, "onset_of_direct_absorption_at_1_per_μm_eV": 2.35, "onset_above_band_gap_eV": 0.0, "onset_of_direct_absorption_at_10_per_μm_eV": 3.64, "direct_absorption_at_589_nm_per_μm": 0, "efficiency_of_an_ideal_solar_cell_0.5_μm_thick_by_direct_absorption_percent": 15.1}, "ground_state": {"method": "r²SCAN+rVV10", "program": "dft", "energy_above_hull_meV_per_atom": 22, "magnetic_order": "none"}, "notes_on_the_results": {"notes": ["Every transition is moved up by 0.36 eV, which without the coupling would make the least direct gap 3.26 eV, as in HSE06. The coupling narrows r²SCAN's least direct gap by 0.90 eV, to 1.99 eV, which the shift makes 2.35 eV. It narrows r²SCAN's band gap by 0.90 eV, and the same change turns the 3.26 eV in HSE06 into 2.35 eV.", "Some polarisation reaches 1 per μm at 2.35 eV, and at 2.66 eV all of them do, a spread of 0.31 eV. By axis, it is first reached at 2.35 eV across c and 2.66 eV along c.", "Up to 9 eV, the mean ε₂, smoothed by 0.1 eV, has peaks of 1.7 at 3.9 eV, 3.0 at 5.1 eV, 3.0 at 6.6 eV and 2.8 at 7.9 eV.", "The mean index rises by 0.0670 from 656 to 486 nm, for an Abbe number of 15.2, which doesn't count, since the crystal absorbs at or near those wavelengths.", "Sunlight (AM1.5G) offers 8.1 mA/cm² above the band gap of 2.35 eV, of which a film 500 nm thick on a mirror, with no reflection at its front, absorbs 8.0. With only the radiative loss of a perfect absorber with that gap, a film's efficiency would be 15.1%.", "Without the coupling, by the same functional and shift, absorption would reach 1 per μm at 3.26 eV, which is at its band gap of 3.26 eV; the spread between polarisations would be 0.93 eV; the index at 589 nm would be 1.91; the Abbe number would be 14.7; a film's efficiency would be 2.5%."]}, "run_times": {"this_property": ["r²SCAN single point, 2 runs (7 atoms): 8 s (32 k-points) and 13 s (147 k-points) on 4 vCPUs (Intel Xeon).", "r²SCAN single point with band energies, 2 runs (7 atoms, 32 k-points): 15 s (bands at 22 k-points) and 23 s (bands at 51 k-points) on 4 vCPUs (Intel Xeon).", "HSE06 single point with band energies (7 atoms, 32 k-points, bands at 1 k-point): 9 s on 16 vCPUs (Intel Xeon).", "r²SCAN+SOC single point with band energies (7 atoms, 32 k-points, with a search for the band edges over many further k-points): 12 s on 16 vCPUs (Intel Xeon).", "r²SCAN+SOC single point with independent-particle optics (7 atoms, 147 k-points, 9,408-point k-mesh for the optics, 168 bands): 14 min on 16 vCPUs (Intel Xeon).", "r²SCAN single point with independent-particle optics (7 atoms, 147 k-points, 9,408-point k-mesh for the optics, 84 bands): 2.1 min on 16 vCPUs (Intel Xeon).", "r²SCAN single point with independent-particle optics (7 atoms, 75 k-points, 84 bands, k·p interpolation between the k-points): 34 s on 4 vCPUs (Intel Xeon).", "Together these used 4.6 vCPU-hours."]}}